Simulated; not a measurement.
{"formula": "YUO4", "space_group": "R-3m", "property": "Bader charges", "method": {"name": "r²SCAN+U (U = 1 eV on uranium), with Bader's analysis of the density", "program": "our DFT code", "known_error": "In our tests on over 100 crystals, our DFT code's and VASP's mean charges of an element differed by 0.01 e in the median, and by about 0.3 e at most, in perchlorates, where our DFT code's match a calculation with all the electrons."}, "notes": ["A Bader charge is not an oxidation state: in a salt it's usually smaller, and in an alloy it also counts how the atoms share the space.", "Our own script averages the atoms' charges, and gives any maximum of the density on a bond between two like atoms of a non-metal or metalloid to those atoms.", "The values leave out spin–orbit coupling.", "The remaining notes are on the crystal's structure and ground state.", "The ground state's moments on uranium are the spins alone, without the orbital moments that spin–orbit coupling brings. The real moments on uranium, and their order, may be quite different, or they may vanish.", "An order of f orbitals can distort a crystal far more here than it really does.", "In our tests on UO₂, CeO₂ and CeF₃, the gap in r²SCAN+U was about 1 to 3 eV too narrow (against the measured gaps in Chen and Kaltsoyannis, J. Phys. Chem. C 126, 11426, 2022; Lukens et al., Chemical Science, 2023; and Itoh et al., Journal of Luminescence, 2009).", "With spin–orbit coupling a gap in r²SCAN+U is usually too narrow, so it needn't be nearer the real one than the gap without.", "r²SCAN+U can choose the wrong magnetic order, or give one to a crystal that really has none."], "caution": "The crystal's structure or ground state is in some doubt; see the notes after the results.", "structure": {"cell": {"a": 3.866, "c": 17.867}, "sites": [["Y", "3a", 0, 0, 0], ["U", "3b", 0, 0, 0.5], ["O", "6c", 0, 0, 0.1312], ["O", "6c", 0, 0, 0.3808]], "relaxed_in": "r²SCAN+U (U = 1 eV on uranium)", "starting_structure": "a calculated one from the Alexandria database"}, "values": {"mean_charges_e": {"Y": 2.28, "U": 2.87, "O": -1.29}, "mean_basin_volumes_Å3": {"Y": 12.1, "U": 14.5, "O": 12.6}}, "ground_state": {"method": "r²SCAN+U", "program": "our DFT code", "energy_above_hull_meV_per_atom": 0, "magnetic_order": "antiferromagnetic"}, "notes_on_the_results": {"notes": ["The remaining notes are on the crystal's structure and ground state.", "An order of the f orbitals strains the crystal by up to 1.8% and shifts atoms by up to 0.01 Å, which is averaged out in the structure that is given."]}, "run_times": {"this_property": ["Our DFT code, r²SCAN+U single point with Bader charges (12 atoms, 270 k-points, spin-polarised): 22 s on 16 vCPUs (AMD EPYC)."]}}